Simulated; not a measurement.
{"formula": "Mn2Al3", "space_group": "I4/mmm", "property": "magnetocrystalline anisotropy and orbital moments", "method": {"name": "r²SCAN with spin–orbit coupling, in the projected form, by second variation, summed by tetrahedra", "program": "dft", "known_error": "On 20 ferromagnetic metals in our tests, given their measured structures and orders, it had the measured easy direction for 16 and the anisotropy constant within a factor of two for 10, but another order can reverse its sign. r²SCAN has no unique form for spins that can tilt. On 60 random magnets with small cells, in the DFT code but with smearing, older PAW data and coarser k-meshes, the spin–orbit part in its multicollinear form, which we trust less, differed from the projected form's by a median of 21%, and had the other sign for 6. In the projected form, second variation came within 10% of self-consistent runs for 56 of the 58 of those that had both."}, "notes": ["These values belong to the calculated collinear order, which may well not be the real one, and another order would have others.", "The anisotropy is for 0 K, and includes the dipolar energy. We haven't tested the orbital moments against measurements.", "An element's sites are numbered as they come in the structure.", "The remaining notes are on the crystal's structure and ground state.", "r²SCAN can give a metal moments that are too large, or that the real one lacks, and can choose the wrong order.", "r²SCAN's large moments on Mn made several metals' volumes over 5% too large in our tests."], "caution": "The crystal's structure or ground state is in some doubt; see the notes after the results.", "values": {"anisotropy_constant_MJ_per_m3": 0.19, "anisotropy_energy_meV_per_magnetic_atom": 0.043, "easy_axis": "c", "direction_is_clear_of_the_k_point_error": true, "orbital_moments_μB": {"spins along c": {"Mn": 0.018}, "spins along a": {"Mn": 0.014}}}, "structure": {"cell": {"a": 2.774, "c": 18.455}, "sites": [["Mn", "4e", 0, 0, 0.4026], ["Al", "2a", 0, 0, 0], ["Al", "4e", 0, 0, 0.1927]], "relaxed_in": "r²SCAN", "starting_structure": "a calculated one from the Alexandria database"}, "ground_state": {"method": "r²SCAN", "program": "dft", "energy_above_hull_meV_per_atom": 35, "magnetic_order": "antiferromagnetic"}, "notes_on_the_results": {"notes": ["In the calculated order, spins are parallel out to 2.77 Å, and opposed in all of the Mn–Mn pairs at 3.60 Å and in none at 3.92 Å. The real crystal's pattern can be another.", "Spin–orbit coupling is added to the collinear state by second variation. In r²SCAN the spin moments within atomic spheres are Mn ±3.07, Al2 ±0.05 μB.", "The easy axis is c. Spins at right angles to it, along a, cost 0.043 meV per magnetic atom more, so K = 0.192 MJ/m³, to within about 0.002 from the k-points and how they are summed.", "In meV per magnetic atom, the energy along a less that along c is made of +0.196 from spin–orbit coupling in second variation with smearing, +0.000 from removing the smearing and −0.153 from the dipolar fields between the atoms (without a sample's shape). Half the change in each element's spin–orbit energy is Mn +0.195, Al +0.000. That splits what two elements cause together equally between them, and would add up to the first part if second order were exact.", "Orbital moments are means over a site's atoms, projected on orthogonalised (Löwdin) atomic orbitals, in second variation, and positive where parallel to the atom's spin.", "The dipolar part is summed over the spin density of the run without spin–orbit coupling. It leaves out each atom's field on itself, taking an atom to be all the points that lie nearest to it. With touching spheres as the atoms, it would be −0.151 meV per magnetic atom, in place of −0.153.", "In its projected form, r²SCAN sees the spin density only along the direction that is being tested, so a tilt of the spins away from that direction has no exchange field.", "The finest k-mesh has 2,704 points. The directions' energies are summed on it by tetrahedra, which have no smearing but converge more slowly with the k-mesh. The density, the spin and orbital moments and the elements' shares have a Gaussian smearing of 0.1 eV. The PAW data and the cutoff, of 528 eV, are the defaults of the DFT code.", "The remaining notes are on the crystal's structure and ground state.", "The crystal's relaxation moved far from the starting structure."]}, "run_times": {"this_property": ["r²SCAN single point (10 atoms, 338 k-points, spin-polarised): 13 s on 4 vCPUs (Intel Xeon).", "NumPy and SciPy, dipolar sum over the spin density: 4 s on 4 vCPUs (Intel Xeon).", "r²SCAN single point with force-theorem magnetic anisotropy, continued from the converged state, 2 runs (10 atoms, 338 k-points, spin-polarised): 47 s and 2.8 min (2,704-point k-mesh for the non-self-consistent bands) on 4 vCPUs (Intel Xeon).", "Together these used 16 vCPU-minutes."]}}